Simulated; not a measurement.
{"fragment": "B", "formula": "B", "face": "IrSi(011)", "about": "Part of a survey of atoms and small clusters of C, B, Si and P, some with N or O, which a precursor or co-reactant might leave in the thermal atomic layer deposition of IrSi on itself. The slab was cut from the crystal at rev-vdW-DF2's lattice (a = 5.556, b = 3.295, c = 6.265 Å), and is 7.4 Å thick, with its lowest 50% of atoms held and Si outermost. In rev-vdW-DF2 it had the lowest surface energy, by only 1 to 3%, of 38 endings of 9 low-index faces that aren't polar, each in its smallest cell, at chemical potentials midway between those of the film's equilibria with its two neighbouring solids. In rev-vdW-DF2's tests of this slab with Cl, CO and an adatom, a finer k-mesh than the energies' moved an energy of adsorption by up to 0.03 eV (1.6%), and more held layers by 0.07 eV (4.1%), where the percentages are of those energies' mean size.", "method": "Plane-wave PAW DFT. rev-vdW-DF2 made the structures and vibrations, from starts that learned potentials proposed, and r²SCAN+rVV10, optB88-vdW and RPBE are single points on those structures. optB88-vdW is close kin to rev-vdW-DF2, so their agreement shows little, and RPBE has no dispersion, so it binds large fragments too weakly. A star marks what is adsorbed. Each fragment is alone in its cell on a clean face, where a film that grows is crowded and rough. Energies are electronic, with no zero-point energy unless they say so. The slab is Ir48Si48, with its lowest 48 atoms held, in a cell of 1.57 nm² by 22.5 Å, with a dipole correction. Its k-mesh is 2×2 shifted for structures and 2×2 shifted for energies, which are extrapolated from a Gaussian smearing of 0.2 eV. Each energy had a search for lower electronic states. rev-vdW-DF2's also tested for a magnet, and the other methods have spin only where it found one. Free molecules and solids were relaxed in rev-vdW-DF2 too, in cells and meshes of their own, and each method has one cutoff for them and the slab. Atoms count as bonded within 1.22 times the sum of their covalent radii plus 0.1 Å, and hollows of different stacking aren't told apart. Wavenumbers are with the slab held still, so by the reduced mass the stretch of a bond to one of its atoms is too low, by up to about half where that atom is much the lighter.", "search": "The learned potential PET-MAD relaxed 32 starts, which were made by docking it at random sites. Another learned potential relaxed 48 more starts. DFT relaxed 4 of the proposed structures.", "known_errors": ["Against 9 binding energies of H, O and small molecules on Ru, Rh and Ir, derived from measurements, the mean absolute error was 0.33 eV (29% of the mean size) in rev-vdW-DF2, 0.49 (43%) in r²SCAN+rVV10, 0.33 (29%) in optB88-vdW and 0.29 (25%) in RPBE. In rev-vdW-DF2, all of them were too strong. RPBE's error is mostly that of NH₃ and two alkanes, which it binds too weakly or not at all. In rev-vdW-DF2, 7 differences between them of over 0.2 eV (0.61 on average) were 25% off, and 100% had the right sign. So rev-vdW-DF2 missed our pass mark (0.2 eV and 25%, with differences under 50% off and 85% right in sign). Trends between faces are barely tested. No measured case had a halogen, a precursor or a large ligand, or was on Mo or a compound.", "No measured case had B, Si, P, a bare cluster or a C–C scission, and the error in an energy of formation grows with each atom.", "A random 75 early fragments were searched again, about three times as hard and from another seed. In rev-vdW-DF2 that found a state over 0.1 eV lower (3% of a mean formation energy) in 6 of them, by at most 0.8 eV. The larger ones among them had had about 50 to 65 starts on PET-MAD, where later ones have 112."], "formation_energy_eV": {"reaction": "BH3(g) → B* + 1.5 H2(g)", "rev-vdW-DF2": -0.14, "r²SCAN+rVV10": -0.01, "optB88-vdW": -0.04, "RPBE": -0.01, "range": "0.13 eV, of values near zero (0.13 eV without RPBE)", "signs": "too near zero to tell"}, "in_rev-vdW-DF2": {"bonded": "B to 3 Ir and 1 Si", "bonds_to_the_slab_Å": {"B1–Ir(s)": [2.04, 2.16, 2.19], "B1–Si(s)": [2.14]}, "bader_charge_e": 0.05, "work_function_eV": {"clean": 4.95, "with_it": 4.93}, "d_band_centre_of_the_bonded_atoms_when_clean_eV": -2.12, "largest_move_of_a_slab_atom_Å": 0.31, "wavenumbers_cm-1": "387 471 542", "poses_and_their_eV_above_it_on_the_structures_mesh": [["B to 3 Ir and 1 Si", 0.0], ["B to 2 Ir and 2 Si", 0.1], ["B to 2 Ir and 2 Si", 0.14], ["B to 2 Ir", 0.24]], "structure_Å": "B1 0.00 0.00 0.33; Si(s) 0.71 0.14 -1.68; Ir(s) -1.73 -0.30 -0.70; Ir(s) 0.40 -1.99 -0.40; Ir(s) -0.02 2.08 -0.36"}, "run_times": ["a search for a fragment's poses with the learned potential PET-MAD (97 atoms): 64 s on 16 vCPUs (Intel Xeon).", "relaxations with a learned potential, and not DFT (97 atoms): 4 s on one shared H100.", "rev-vdW-DF2 relaxation of a slab, 5 runs (96 to 97 atoms): 55 to 172 s each on 16 vCPUs (AMD EPYC).", "rev-vdW-DF2 single point on a slab, with a search for lower electronic states, 3 runs (96 to 97 atoms): 24 to 358 s each on 16 vCPUs (AMD EPYC, Intel Xeon).", "r²SCAN+rVV10 single point on a slab, with a search for lower electronic states, 2 runs (96 to 97 atoms): 126 to 174 s each on 16 vCPUs (AMD EPYC, Intel Xeon).", "optB88-vdW single point on a slab, with a search for lower electronic states, 2 runs (96 to 97 atoms): 24 to 33 s each on 16 vCPUs (AMD EPYC).", "RPBE single point on a slab, with a search for lower electronic states, 2 runs (96 to 97 atoms): 22 to 37 s each on 16 vCPUs (AMD EPYC).", "rev-vdW-DF2 force constants of an adsorbate by finite differences in the DFT code (97 atoms): 100 s on 16 vCPUs (AMD EPYC)."]}